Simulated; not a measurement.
{"formula": "Na2Ca3Br8", "space_group": "C2/m", "property": "spin–orbit splittings at the band edges", "method": {"name": "r²SCAN with spin–orbit coupling", "program": "dft", "known_error": "In our tests on 11 semiconductors with no atom heavier than tellurium, r²SCAN's split-off energies were typically 5% under the measured ones (in Carrier and Wei, arXiv:cond-mat/0403409), while its gaps are usually too narrow, and its spin splittings have had only one test against measurement (Sakano et al., arXiv:1205.3005)."}, "notes": ["The bands, and so the gap, were made self-consistent with spin–orbit coupling, with no atom moved.", "The crystal has an inversion, which with time reversal keeps every level twofold, so no band's spins are split.", "The remaining notes are on the crystal's structure and ground state.", "The gap of a halide in r²SCAN+rVV10 is typically 25 to 35% too narrow, by our tests."], "caution": "Some of these results are doubtful; see the notes after them.", "values": {"r²SCAN_gap_without_the_coupling_eV": 5.32, "r²SCAN_gap_with_the_coupling_eV": 5.2, "valence_top_at": "Γ", "conduction_bottom_at": "Γ", "valence_spin_splitting_meV": 0, "valence_spin_splitting_coefficient_α_eV_Å": 0, "conduction_spin_splitting_meV": 0, "conduction_spin_splitting_coefficient_α_eV_Å": 0}, "structure": {"cell": {"a": 13.383, "b": 8.446, "c": 7.217, "beta": 92.49}, "sites": [["Na", "4i", 0.2825, 0, 0.9769], ["Ca", "2a", 0, 0, 0], ["Ca", "4h", 0, 0.2547, 0.5], ["Br", "4i", 0.1198, 0, 0.3385], ["Br", "4i", 0.3789, 0, 0.6369], ["Br", "8j", 0.126, 0.2319, 0.8375]], "relaxed_in": "r²SCAN+rVV10", "starting_structure": "a calculated one from the Alexandria database"}, "ground_state": {"method": "r²SCAN+rVV10", "program": "dft", "energy_above_hull_meV_per_atom": 19, "magnetic_order": "none"}, "notes_on_the_results": {"notes": ["Without the coupling, the valence edge at Γ has three levels within 140 meV. With it, the second pair of levels there lies 128 meV lower than the first, and the third 204 meV lower. The closest fit to one threefold level has a split-off energy of 103 meV. That doesn't count as a value, since without the coupling another level lies only 73 meV beyond them, and may be among those pairs.", "Without the coupling, the conduction edge isn't a threefold level that lies clear of the other bands, so it gets no split-off energy.", "The remaining notes are on the crystal's structure and ground state.", "The crystal's relaxation moved far from the starting structure."]}, "run_times": {"this_property": ["r²SCAN single point, 2 runs (13 atoms): 5 s (30 k-points) and 11 s (96 k-points) on 4 vCPUs (AMD EPYC).", "r²SCAN single point with band energies (13 atoms, 30 k-points, bands at 65 k-points): 11 s on 16 vCPUs (AMD EPYC).", "r²SCAN single point with band energies (13 atoms, 30 k-points, bands at 5 k-points): 7 s on 4 vCPUs (AMD EPYC).", "r²SCAN+SOC single point with band energies (13 atoms, 30 k-points, with a search for the band edges over many further k-points): 16 s on 16 vCPUs (AMD EPYC).", "Together these used 8.7 vCPU-minutes."]}}